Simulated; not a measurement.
{"formula": "ZnS2", "space_group": "Pa-3", "property": "the gap and the moments in a hybrid functional", "method": {"name": "a hybrid functional, starting from the crystal as relaxed in r²SCAN", "program": "dft", "settings": {"hybrid": "r2SCANh"}, "run_in": "r²SCANh", "as_run": ["The DFT code calculated the crystal as relaxed in r²SCAN, with no atom moved, in r²SCANh, which has 10% exact exchange at every range, with the rest of exchange and correlation from r²SCAN."], "in_general": "Bands and any moments are made self-consistent in the hybrid from the ground state's magnetic order, with atoms held and without spin–orbit coupling. The less a crystal screens, the more exact exchange it needs. In our tests against 125 nonmagnetic solids' measured gaps, HSE06 was mostly nearer where PBE0 gave under 5 eV, which averaged 0.5 too wide. PBE0 was nearer above. Beyond 6.5 eV both fell short. The DFT code gives the levels and the moments, and our own scripts find the band edges among them."}, "notes": ["The DFT code calculated the crystal as relaxed in r²SCAN, with no atom moved, in r²SCANh, which has 10% exact exchange at every range, with the rest of exchange and correlation from r²SCAN."], "values": {"band_gap_by_r²SCANh_in_eV": 2.46}, "structure": {"cell": {"a": 5.949}, "sites": [["Zn", "4a", 0, 0, 0], ["S", "8c", 0.3994, 0.3994, 0.3994]], "relaxed_in": "r²SCAN", "starting_structure": "a calculated one from the Materials Project"}, "notes_on_the_results": {"notes": ["Band gap (r²SCANh): 2.46 eV, indirect, from Γ to a point near k = (0.23, 0.23, 0.23). The least direct gap is 2.70 eV, at Γ. r²SCAN's own gap is 1.81 eV, and its least direct gap is 2.01 eV. Here k is in the reciprocal axes of the conventional cell."]}, "run_times": {"this_calculation": ["r²SCANh single point with band energies (12 atoms, 54 k-points, bands at 3 k-points): 32 s on 16 vCPUs (Intel Xeon)."]}}